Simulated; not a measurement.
{"formula": "Ba2AgZn3Ge4", "space_group": "P-4m2", "property": "relaxed structure and formation energy", "method": {"name": "r²SCAN", "program": "dft", "known_error": "On alloys and other crystals with few anions or none in our tests, it missed measured formation enthalpies by 0.05 eV per atom and volumes by 1.5% on average. Its competing phases and elements may have used any of our builds. Put on one zero, their energies agreed within 0.13 meV per atom in nine of ten, but about one magnetic run in fifty ended in another state."}, "notes": ["A learned potential took the relaxation's first steps, and DFT finished it. No distortion of lower symmetry was looked for, except any that an order of spins or orbitals brings, so the crystal may be unstable against one.", "The hull is built from a list of measured and predicted phases of these elements, in the same method. Most of those were relaxed by a learned potential and then loosely by DFT, which in a few left the potential's cell as it was.", "In our tests the cohesive energies of 22 transition metals missed by 0.4 eV per atom on average, and a compound carries its elements' errors in proportion.", "The states at the Fermi level are averaged over about 0.1 eV.", "A label such as Zn1 counts that element's sites, in the structure's order.", "The formation energy is relative to bcc Ba, fcc Ag, hcp Zn and diamond Ge.", "Our list of phases has no other structure of this formula, so none was compared."], "structure": {"cell": {"a": 4.528, "c": 10.73}, "sites": [["Ba", "2g", 0, 0.5, 0.2506], ["Ag", "1a", 0, 0, 0], ["Zn", "1b", 0.5, 0.5, 0], ["Zn", "2g", 0, 0.5, 0.6279], ["Ge", "1c", 0.5, 0.5, 0.5], ["Ge", "1d", 0, 0, 0.5], ["Ge", "2g", 0, 0.5, 0.8685]], "relaxed_in": "r²SCAN", "before_relaxation": {"source": "a calculated one from the Alexandria database", "space_group": "P-4m2", "cell": {"a": 4.575, "c": 10.821}, "sites": [["Ba", "2g", 0, 0.5, 0.2491], ["Ag", "1a", 0, 0, 0], ["Zn", "1b", 0.5, 0.5, 0], ["Zn", "2g", 0, 0.5, 0.6294], ["Ge", "1c", 0.5, 0.5, 0.5], ["Ge", "1d", 0, 0, 0.5], ["Ge", "2g", 0, 0.5, 0.8693]]}}, "values": {"formation_energy_eV_per_atom": -0.395, "energy_above_hull_meV_per_atom": 34, "cohesive_energy_eV_per_atom": 3.08, "band_gap_eV": 0.0, "states_at_fermi_level_per_eV_per_atom": 0.31, "unenhanced_sommerfeld_coefficient_mJ_per_K2_per_mol_of_atoms": 0.74, "density_g_per_cm3": 6.56, "volume_Å3_per_atom": 22.0, "magnetic_order": "none", "dimensions_of_bonding": 3, "is_polar": false, "nearest_neighbours_Å": {"Zn–Ge": 2.58, "Ag–Ge": 2.67, "Ba–Ge": 3.45}, "neighbours": {"Ba": "8 Ge (4 at 3.45 and 4 at 3.51 Å), 6 Zn (4 at 3.46 and 2 at 3.52 Å) and 2 Ag at 3.52 Å [1 more Ge at 4.10 Å]", "Ag": "4 Ge at 2.67 Å, 4 Zn at 3.20 Å and 4 Ba at 3.52 Å", "Zn1": "4 Ge at 2.67 Å, 4 Ag at 3.20 Å and 4 Ba at 3.52 Å", "Zn2": "5 Ge (1 at 2.58 and 4 at 2.65 Å) and 4 Ba at 3.46 Å", "Ge1 and Ge2": "4 Zn at 2.65 Å, 4 Ge at 3.20 Å and 4 Ba at 3.51 Å", "Ge3": "3 Zn (1 at 2.58 and 2 at 2.67 Å), 2 Ag at 2.67 Å and 4 Ba at 3.45 Å [1 more Ba at 4.10 Å]"}, "lowest_mixture_of_other_formulas": [{"formula": "BaZn2Ge2", "space_group": "I4/mmm", "share_of_atoms": 0.75, "formation_energy_eV_per_atom": -0.446, "structure_is_from": "the Materials Project"}, {"formula": "BaGe2", "space_group": "Pnma", "share_of_atoms": 0.15, "formation_energy_eV_per_atom": -0.631, "structure_is_from": "the Materials Project"}, {"formula": "Ag", "share_of_atoms": 0.1}], "energy_above_that_mixture_meV_per_atom": 34}, "notes_on_the_results": {"notes": ["No lower state came from starting with parallel spins."]}, "run_times": {"relaxation_and_ground_state": ["The learned potential PET-MAD, first guess at the structure, which DFT may not use (10 atoms): 9 s on 4 vCPUs (Intel Xeon).", "r²SCAN single point, 5 runs (10 atoms): from 11 s (144 k-points, light settings) to 23 s (144 k-points, spin-polarised, light settings) on 4 vCPUs (AMD EPYC), summing to 88 s.", "r²SCAN relaxation (10 atoms, 192 k-points, 5 steps): 10 s on 16 vCPUs (AMD EPYC).", "r²SCAN single point with band energies (10 atoms, 196 k-points, bands at 121 k-points): 20 s on 16 vCPUs (AMD EPYC).", "Together these used 14 vCPU-minutes."]}}